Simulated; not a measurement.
{"formula": "C17H18O5", "space_group": "C2", "property": "orbital make-up of the electronic states", "method": {"name": "r²SCAN+rVV10, with Löwdin's projections of the states", "program": "our DFT code", "known_error": "In our tests on 61 crystals, our DFT code and VASP agreed within 0.05 eV on a centre and 1 point on a share nine times in ten, but another choice of orbitals often changes a share by 10 to 60% of itself, and typically moves a centre by 0.1 eV, or by 0.3 for an early metal's d and 0.7 for a metal's p."}, "notes": ["Our DFT code projects the states on free atoms' orbitals, made orthogonal by Löwdin's method, and our own script averages over energy, so counts and shares are approximate.", "A shell's centre is the mean energy of the middle 80% of its filled states, over all its element's atoms, and its marks are the means around their 10% and 90% points. Its count includes its share of the bonds, so a formally empty shell has one too.", "What a shell has below the lowest energy that is counted, as in the 2s bands of N, O and F, is left out, so its count can be short.", "Energies are from the valence-band top, and states are counted down to −12 eV. A shell may have gaps between its marks, so its centre is a mean and needn't be a level. Weight in a distant band can pull a mark far out, and the centre too.", "The shares of the highest filled and the lowest empty state are means over any states that are degenerate with them. Those within 0.3 eV can differ, since a flatter band nearby can outweigh that state.", "The rest of the states lies in shells that aren't named, such as most elements' outer s, or in no orbital, as between the atoms.", "The remaining notes are on the crystal's structure and ground state.", "In a crystal of molecules, the gap in r²SCAN+rVV10 was typically 35 to 45% narrower than by G₀W₀ in our tests."], "structure": {"cell": {"a": 22.765, "b": 5.249, "c": 11.945, "beta": 90.88}, "sites": [["C", "4c", 0.0033, -0.0111, 0.2214], ["C", "4c", 0.0304, 0.8234, 0.8609], ["C", "4c", 0.0358, 0.1903, 0.7268], ["C", "4c", 0.0563, 0.1109, 0.1671], ["C", "4c", 0.0675, 0.8841, 0.3778], ["C", "4c", 0.0772, 0.7296, 0.4713], ["C", "4c", 0.0987, 0.2413, 0.2483], ["C", "4c", 0.1042, 0.094, 0.3564], ["C", "4c", 0.1226, 0.7884, 0.5446], ["C", "4c", 0.1513, 0.0172, 0.1155], ["C", "4c", 0.1491, 0.1485, 0.432], ["C", "4c", 0.1594, 1, 0.5277], ["C", "4c", 0.1661, 0.1075, -0.001], ["C", "4c", 0.1718, 0.6845, 0.719], ["C", "4c", 0.1922, 0.8123, 0.1586], ["C", "4c", 0.2044, 0.0475, 0.6093], ["C", "4c", 0.2109, 0.8952, 0.7003], ["H", "4c", 0.0019, 0.6752, 0.8937], ["H", "4c", 0.0116, 0.3135, 0.6686], ["H", "4c", 0.0469, 0.9371, 0.931], ["H", "4c", 0.0406, 0.2473, 0.1032], ["H", "4c", 0.0555, 0.3106, 0.7915], ["H", "4c", 0.0496, 0.5659, 0.4865], ["H", "4c", 0.0714, 0.0989, 0.6821], ["H", "4c", 0.0678, 0.7352, 0.8204], ["H", "4c", 0.0879, 0.4414, 0.2623], ["H", "4c", 0.1346, 0.25, 0.9694], ["H", "4c", 0.1662, -0.0535, 0.9412], ["H", "4c", 0.1782, 0.3075, 0.4152], ["H", "4c", 0.1797, 0.7569, 0.2431], ["H", "4c", 0.189, 0.6448, 0.105], ["H", "4c", 0.2096, 0.1946, 0.0001], ["H", "4c", 0.2373, 0.8826, 0.16], ["H", "4c", 0.2335, 0.2096, 0.5978], ["H", "4c", 0.2446, 0.925, 0.7635], ["O", "4c", 0.0229, 0.8134, 0.3095], ["O", "4c", 0.0923, 0.9207, 0.1192], ["O", "4c", 0.1296, 0.6357, 0.6358], ["O", "4c", 0.1522, 0.236, 0.1883], ["O", "4c", 0.1712, 0.5453, 0.7999]], "relaxed_in": "r²SCAN+rVV10", "starting_structure": "a measured one from the Crystallography Open Database"}, "values": {"filled_shells": {"C 2p": {"electrons_per_atom": 2.7, "centre_eV": -5.0, "lower_mark_eV": -9.3, "upper_mark_eV": -1.6}, "H 1s": {"electrons_per_atom": 0.7, "centre_eV": -4.9, "lower_mark_eV": -9.1, "upper_mark_eV": -2.8}, "O 2p": {"electrons_per_atom": 4.4, "centre_eV": -4.05, "lower_mark_eV": -8.9, "upper_mark_eV": -0.8}}, "shares_within_0.3_eV_of_the_valence_band_top_percent": {"C 2p": 67, "O 2p": 31, "H 1s": 1, "the rest": 1}, "shares_within_0.3_eV_of_the_conduction_band_bottom_percent": {"C 2p": 79, "O 2p": 17, "the rest": 3}, "shares_of_the_highest_filled_state_percent": {"C 2p": 67, "O 2p": 31, "H 1s": 1, "the rest": 1}, "shares_of_the_lowest_empty_state_percent": {"C 2p": 81, "O 2p": 16, "the rest": 3}}, "ground_state": {"method": "r²SCAN+rVV10", "program": "our DFT code", "energy_above_hull_meV_per_atom": 192, "magnetic_order": "none"}, "run_times": {"this_property": ["Our DFT code, r²SCAN+rVV10 single point with density of states (80 atoms, 75 k-points, 605-point k-mesh for the density of states): 11 min on 16 vCPUs (Intel Xeon)."]}}